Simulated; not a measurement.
{"formula": "SrRu3O9", "space_group": "P2_1/m", "property": "surface energy and work function", "of": {"face": "(0 2 1)", "terminations": ["2 O, with O at 0.15 Å beneath it as cut", "O, with O at 0.18 Å and Ru2O at 0.50 Å beneath it as cut"]}, "method": {"name": "r²SCAN on a slab", "program": "dft", "known_error": "In our r²SCAN tests on four faces of Fe and Ni, work functions were 0.25 to 1.0 eV too low, and Fe's mean surface energy matched measurement; other magnets' are untested."}, "notes": ["The slab was started in the crystal's magnetic order, and no other was tried at the face.", "The surface stress is rough: in our test on one face of a metal, it went from 0.8 to 1.9 N/m with the mesh and the thickness.", "The moments are sizes, for each element's outermost atoms, however deep those lie. Each is within a sphere whose radius is about 0.4 of its atom's shortest bond, so a change in that bond at the face changes the value by that alone.", "The cut parts a slightly buckled plane of atoms, and a face that ends in the whole plane can have very different values.", "The cut breaks 10.6 Ru–O (1.89 to 1.98 Å) and 6.3 Sr–O (2.51 to 2.54 Å) bonds per nm², for the two new faces together.", "The slab's two sides differ, so its energy and stress are their means, and any pair of numbers is in the order of the terminations.", "The slab is bare and stoichiometric. A learned potential (PET-OMat) chose its cut and starting positions, from which r²SCAN relaxed it, with its middle held. A reconstruction may have been missed, and no other thickness was tried.", "The remaining notes are on the crystal's structure and ground state.", "A non-collinear magnetic order, of which none was calculated, may be lower.", "Without a U, r²SCAN can turn an insulating oxide or halide with moments into a metal.", "r²SCAN can give a metal moments that are too large, or that the real one lacks, and can choose the wrong order."], "caution": "Some of these results are doubtful; see the notes after them.", "structure": {"cell": {"a": 5.444, "b": 7.406, "c": 7.882, "beta": 94}, "sites": [["Sr", "2e", 0.0367, 0.25, 0.4384], ["Ru", "2a", 0, 0, 0], ["Ru", "4f", 0.4672, 0.0019, 0.6951], ["O", "2e", 0.0685, 0.25, 0.99], ["O", "2e", 0.3815, 0.25, 0.6828], ["O", "2e", 0.4478, 0.25, 0.301], ["O", "4f", 0.1646, 0.5472, 0.7913], ["O", "4f", 0.2829, 0.5361, 0.4736], ["O", "4f", 0.3012, 0.5372, 0.1244]], "relaxed_in": "r²SCAN", "starting_structure": "a calculated one from the Alexandria database", "slab": {"atoms": 104, "thickness_A": 13.4, "surface_cell": {"a": 5.44, "b": 17.42, "gamma": 86.4}}}, "values": {"mean_surface_energy_J_per_m2": 0.82, "work_function_eV": [6.17, 5.33], "mean_tensile_surface_stress_averaged_over_directions_N_per_m": -0.4, "outer_atoms_move_out_from_slab_middle_A": [{"O": {"least": -0.4, "greatest": -0.2}}, {"O": 0.74}], "moment_within_spheres_of_topmost_atoms_μB": [{"Ru": 0.62}, {"Ru": 0.58}], "their_moment_within_spheres_in_the_crystal_μB": [{"Ru": 1.02}, {"Ru": 1.02}]}, "ground_state": {"method": "r²SCAN", "program": "dft", "energy_above_hull_meV_per_atom": 53, "magnetic_order": "antiferromagnetic"}, "notes_on_the_results": {"notes": ["Relaxing moves O atoms by up to 1.7 Å, so the values are of a face that has rearranged, and may no longer end as it was cut.", "Another cut of this face gives 0.71 J/m².", "The remaining notes are on the crystal's structure and ground state.", "The ground state leaves out spin–orbit coupling, which is strong on Ru, and can change or remove the moments, and with them the order and any gap."]}, "run_times": {"this_property": ["The learned potential PET-OMat, first guess at the structure, which DFT may not use (52 atoms): 12 s on 4 vCPUs (Intel Xeon).", "The learned potential PET-OMat, screening and relaxations of candidate slabs, 5 runs: from 14 s (at most 96 atoms) to 22 min (at most 162 atoms, 11 faces) on 16 vCPUs (AMD EPYC), summing to 29 min.", "r²SCAN relaxation in a fixed cell, 5 runs (spin-polarised, cell with vacuum): from 5.2 min (52 atoms, 35 k-points, 9 steps) to 18 min (104 atoms, 21 k-points, 8 steps) on 16 vCPUs, summing to 55 min.", "r²SCAN single point, 6 runs (spin-polarised): from 2.9 min (52 atoms, 400 k-points) to 14 min (104 atoms, 40 k-points, cell with vacuum) on 16 vCPUs (AMD EPYC), summing to 56 min.", "r²SCAN single point, 2 runs (52 atoms, spin-polarised): 8 s (360 k-points) and 9 s (400 k-points) on one H100 GPU.", "Together these used 37 vCPU-hours and 17 s of an H100.", "These runs were for 5 cuts of its faces together."]}}